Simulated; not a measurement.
{"title": "GeH₃SiH₃(g) + H* → GeH₃* + SiH₄(g), at a surface Sn atom next to Ge on H-covered Ge(001)-2×1", "sort": "exchange with a surface group", "process": "epitaxy on Ge from the vapour, or its doping, pretreatment or contamination", "equation": "GeH₃SiH₃(g) + H* → GeH₃* + SiH₄(g)", "surface": "H-covered Ge(001)-2×1: rows of dimers, eight to a cell. Each dangling bond bears H. The site is the two atoms of one dimer (Sn and Ge), which each bear H. The step takes place at the first of those two atoms. In the equation, * marks a group on the surface.", "molecules": ["germylsilane"], "series": [{"series": "exchange with a surface group, as the reaction changes (crystal: Ge; face: (001)-2×1; cover of the other sites: H; at a surface Sn atom next to Ge)", "what_changes": "the reaction", "here": "GeH₃SiH₃(g) + H* → GeH₃* + SiH₄(g)"}, {"series": "exchange with a surface group, as the site's atoms change (reaction: GeH₃SiH₃(g) + H* → GeH₃* + SiH₄(g); crystal: Ge; face: (001)-2×1; cover of the other sites: H)", "what_changes": "the site's atoms", "here": "at a surface Sn atom next to Ge"}], "method": {"slab": "The slab has 7 atomic layers, and was built at the bulk's r²SCAN+rVV10 lattice constants. Its lowest two layers are held, as is the underside's ending of H. The top's reconstruction and cover were chosen, and weren't tested against others. For this record DFT relaxed all but the 64 held atoms of the slab's 160 (SnGe₁₁₁H₄₈), in a periodic cell of 16.00 by 16.00 Å at 90° (2.56 nm²) that is 27.5 Å high.", "dft": "Plane-wave PAW DFT in our DFT code, with a cutoff of 510 eV (around which the plane waves fade out), the single k-point (0.25, 0.25), Gaussian smearing of 0.02 eV and a dipole correction. Each gas is one molecule in a box, at the same cutoff. Structures were converged on r²SCAN+rVV10's own forces, to 0.03 eV/Å unless a doubt says otherwise, by our optimiser, in which a learned potential only chooses the next point. Each energy is then a single point with a search for lower electronic states, magnetic ones included. The values in HSE06-D3(BJ), rev-vdW-DF2, RPBE and ωB97M-V are such single points on r²SCAN+rVV10's structures, and not those methods' own minima or saddles. RPBE has no dispersion term, so can put a state that dispersion binds, as it does a large adsorbed molecule, far too high.", "search": "Paths were searched with the potential PET-MAD (PET-MAD-S 1.6, learned from r²SCAN without spin), with D3(BJ) added. From 2 choices of reacting atoms it relaxed 140 poses with the bonds half made, tried to climb from 25 of them to saddles, and drove the bonds from 10 other starts, and found 7 paths, repeats included. The choices were of these sorts: the two bonds swap partners; the molecule's Ge atom gives one of its own H atoms to the leaving group, and takes the surface's. 6 of the lowest paths were then tried in DFT. The record gives one that runs downhill from the gas if there is one, and otherwise the lowest, preferring those without side reactions. Each saddle has a negative curvature in DFT, and was followed down on both sides. A lower path, or another reaction altogether, may exist. Any barrier between the gas and the path's start wasn't searched for in DFT.", "clusters": "A value “on a cluster” is the slab's in ωB97M-V, plus the named method's less ωB97M-V's on H16Ge4SiSn, which is cut from each structure around the reacting atoms, with H on its 8 cut bonds. A gas is its own cluster. Those runs are our DFT code's, all-electron and scalar-relativistic, with the functionals in x2c-TZVPPall with added diffuse functions, and with no counterpoise correction. CCSD(T) is on restricted Hartree–Fock orbitals, with a frozen core and frozen natural orbitals, in x2c-TZVPPall, and MP2 adds the step to x2c-QZVPPall with diffuse functions, without extrapolating. Whatever the cluster leaves out, such as most of a molecule's binding by dispersion, stays the hybrid's. As a test of the cut, the change from r²SCAN+rVV10 to ωB97M-V in the barrier differs by 0.10 eV between cluster and slab, or 6% of that value.", "zero_point_terms": "They are harmonic, from the vibrations of 14 atoms at and around the reacting bonds, with all the others held. Each is for r²SCAN+rVV10's own states, and needn't suit a method whose value is between others.", "warnings": "The optimiser's points go through the program's interface for dynamics, which can warn of a trajectory's energy whenever the search jumps to an unrelated structure. A real change of electronic state at a given structure shows against its single point, and is then listed as a doubt."}, "known_errors": ["This sort of step hasn't been checked against measurements. Where 17 of our saddles' energies from the gas were set against experiments, mostly for small molecules on silicon and metals, r²SCAN+rVV10 was off by 0.38 eV on average (70% of their mean size), and too low in 16. On the same structures the error was 0.30 eV (55%) in rev-vdW-DF2, 0.28 eV (51%) in RPBE.", "In 94 random steps of this kind, a second search with two to four times the tries found a path more than 0.1 eV lower, or one with no barrier, in 6, where barriers averaged 1.0 eV. Six slower ones hadn't ended, and neither search can find a mechanism that wasn't among its routes.", "On our structures, mostly of non-metals, VASP's single points repeated 133 of r²SCAN+rVV10's barriers to 0.008 eV on average (1% of their mean size), and 159 reaction energies to 0.012 eV (1%). A finer k-mesh moved such values by under 0.01 eV on average (under 1%), and by 0.17 eV at most.", "Energies are electronic ones, extrapolated to no smearing, with no zero-point, thermal or entropy terms and no spin–orbit coupling. They hold for this slab and coverage, and the slab's size wasn't varied for this case."], "doubts": ["Some of these results are doubtful; see the notes after them."], "reacting_bonds": {"site_and_mechanism": "the two bonds swap partners", "bonds_to_form": ["Ge161–Sn11", "Si162–H159"], "bonds_to_break": ["Ge161–Si162", "Sn11–H159"]}, "outcome": "One saddle was found on the path.", "values": [{"quantity": "barrier", "definition": "The energy of the saddle less that of the path's start.", "eV": {"r²SCAN+rVV10": 1.68, "CCSD(T) on a cluster": 2.09, "HSE06-D3(BJ)": 1.77, "rev-vdW-DF2": 1.47, "RPBE": 1.38, "ωB97M-V": 2.13}, "agreement": "The slab's 4 methods with dispersion span 0.66 eV, or 39% of r²SCAN+rVV10's value.", "zero_point_term_to_add_eV": {"r²SCAN+rVV10": -0.06}}, {"quantity": "saddle's energy from the gas", "definition": "The energy of the saddle less that of the reactants apart. It's negative where the saddle lies below the gas's level.", "eV": {"r²SCAN+rVV10": 1.33, "CCSD(T) on a cluster": 1.63, "HSE06-D3(BJ)": 1.24, "rev-vdW-DF2": 1.15, "RPBE": 1.72, "ωB97M-V": 1.66}, "agreement": "The slab's 4 methods with dispersion agree on the sign, and span 0.51 eV, or 38% of r²SCAN+rVV10's value. RPBE, without dispersion, has the same sign as r²SCAN+rVV10.", "zero_point_term_to_add_eV": {"r²SCAN+rVV10": -0.03}}, {"quantity": "reverse barrier", "definition": "The energy of the saddle less that of the path's end.", "eV": {"r²SCAN+rVV10": 0.91, "CCSD(T) on a cluster": 1.14, "HSE06-D3(BJ)": 0.91, "rev-vdW-DF2": 0.9, "RPBE": 0.93, "ωB97M-V": 1.14}, "agreement": "The slab's 4 methods with dispersion span 0.24 eV, or 26% of r²SCAN+rVV10's value.", "zero_point_term_to_add_eV": {"r²SCAN+rVV10": 0.0}}, {"quantity": "largest rise", "definition": "Each method's own largest rise from one state to a later one, between the reactants and the products, among the states that it calculated. In r²SCAN+rVV10 it's from the path's start to the saddle.", "eV": {"r²SCAN+rVV10": 1.68, "CCSD(T) on a cluster": 2.09, "HSE06-D3(BJ)": 1.77, "rev-vdW-DF2": 1.47, "RPBE": 1.72, "ωB97M-V": 2.13}, "agreement": "The slab's 4 methods with dispersion span 0.66 eV, or 39% of r²SCAN+rVV10's value.", "zero_point_term_to_add_eV": {"r²SCAN+rVV10": -0.06}}, {"quantity": "adsorption energy", "definition": "The energy of the path's start less that of the reactants apart. It's negative where the gas binds, before it reacts. Only places near the reacting sites were searched.", "eV": {"r²SCAN+rVV10": -0.35, "CCSD(T) on a cluster": -0.46, "HSE06-D3(BJ)": -0.53, "rev-vdW-DF2": -0.31, "RPBE": 0.34, "ωB97M-V": -0.47}, "agreement": "The slab's 4 methods with dispersion agree on the sign, and span 0.22 eV, or 63% of r²SCAN+rVV10's value. RPBE, without dispersion, has the opposite sign to r²SCAN+rVV10.", "zero_point_term_to_add_eV": {"r²SCAN+rVV10": 0.03}}, {"quantity": "reaction energy", "definition": "The energy of the products apart less that of the reactants apart. It's negative where the step releases energy. The surface after was relaxed from this path's end, and may not be in its lowest form.", "eV": {"r²SCAN+rVV10": 0.57, "CCSD(T) on a cluster": 0.68, "HSE06-D3(BJ)": 0.55, "rev-vdW-DF2": 0.39, "RPBE": 0.62, "ωB97M-V": 0.71}, "agreement": "The slab's 4 methods with dispersion agree on the sign, and span 0.32 eV, or 56% of r²SCAN+rVV10's value. RPBE, without dispersion, has the same sign as r²SCAN+rVV10.", "zero_point_term_to_add_eV": {"r²SCAN+rVV10": -0.06}}, {"quantity": "reaction energy to the lowest product found", "definition": "The same equation's energy, to the lowest product of a separate search over sites and conformers, which a learned potential proposed and DFT relaxed. No path to that product was calculated. This case's series take this value. In it Sn11 is bonded to Ge161, Ge27, Ge23 and Ge12; H159 is bonded to Ge161; Ge161 is bonded to H168, H167, H159 and Sn11.", "eV": {"r²SCAN+rVV10": -0.51, "HSE06-D3(BJ)": -0.6, "rev-vdW-DF2": -0.55, "RPBE": -0.4, "ωB97M-V": -0.54}, "agreement": "The slab's 4 methods with dispersion agree on the sign, and span 0.09 eV, or 18% of r²SCAN+rVV10's value. RPBE, without dispersion, has the same sign as r²SCAN+rVV10."}, {"quantity": "reaction energy before anything leaves", "definition": "The energy of the path's end less that of the reactants apart.", "eV": {"r²SCAN+rVV10": 0.42, "CCSD(T) on a cluster": 0.49, "HSE06-D3(BJ)": 0.33, "rev-vdW-DF2": 0.25, "RPBE": 0.79, "ωB97M-V": 0.52}, "agreement": "The slab's 4 methods with dispersion agree on the sign, and span 0.27 eV, or 64% of r²SCAN+rVV10's value. RPBE, without dispersion, has the same sign as r²SCAN+rVV10.", "zero_point_term_to_add_eV": {"r²SCAN+rVV10": -0.03}}, {"quantity": "desorption energy of what leaves", "definition": "The energy of the products apart less that of the path's end. It includes the surface's relaxation afterwards, and no barrier to it was searched for.", "eV": {"r²SCAN+rVV10": 0.15, "CCSD(T) on a cluster": 0.19, "HSE06-D3(BJ)": 0.22, "rev-vdW-DF2": 0.14, "RPBE": -0.17, "ωB97M-V": 0.19}, "agreement": "The slab's 4 methods with dispersion agree on the sign, and span 0.08 eV, or 53% of r²SCAN+rVV10's value. RPBE, without dispersion, has the opposite sign to r²SCAN+rVV10.", "zero_point_term_to_add_eV": {"r²SCAN+rVV10": -0.03}}], "rate_constants": {"about": "log₁₀ of rates in s⁻¹ over one saddle at one site, by harmonic transition-state theory. Each takes its method's energies, and r²SCAN+rVV10's quantum vibrations of the atoms that the zero-point terms cover, with those under 50 cm⁻¹ raised to that. The spread is that of the methods with dispersion. It isn't the whole error, since tunnelling, other paths, anharmonic motion and the other atoms' entropy are left out. None is given where a barrier is too low for the theory, or from a molecule that the method binds by under 3kT. They haven't been checked against measurements, and aren't rates of growth or etching.", "tables": [{"of": "From the gas over the saddle. It's for a free site and an ideal gas at 1 Torr, and holds while adsorbed molecules mostly desorb again. None is given where they would mostly fill the site.", "rates": [{"celsius": 300, "log10_per_second": {"r²SCAN+rVV10": -10.0, "CCSD(T) on a cluster": -12.7, "HSE06-D3(BJ)": -9.2, "rev-vdW-DF2": -8.5, "RPBE": -13.4, "ωB97M-V": -12.9}, "spread_in_decades": 4.4}, {"celsius": 400, "log10_per_second": {"r²SCAN+rVV10": -8.2, "CCSD(T) on a cluster": -10.5, "HSE06-D3(BJ)": -7.5, "rev-vdW-DF2": -6.9, "RPBE": -11.1, "ωB97M-V": -10.7}, "spread_in_decades": 3.8}, {"celsius": 500, "log10_per_second": {"r²SCAN+rVV10": -6.8, "CCSD(T) on a cluster": -8.8, "HSE06-D3(BJ)": -6.3, "rev-vdW-DF2": -5.7, "RPBE": -9.4, "ωB97M-V": -9.0}, "spread_in_decades": 3.3}]}, {"of": "From the path's start over the saddle. The molecule can desorb instead, so this doesn't rank gases by how readily they react.", "rates": [{"celsius": 300, "log10_per_second": {"r²SCAN+rVV10": -1.5, "CCSD(T) on a cluster": -5.1, "HSE06-D3(BJ)": -2.3, "rev-vdW-DF2": 0.3, "RPBE": null, "ωB97M-V": -5.5}, "spread_in_decades": 5.8}, {"celsius": 400, "log10_per_second": {"r²SCAN+rVV10": 0.6, "CCSD(T) on a cluster": -2.5, "HSE06-D3(BJ)": -0.1, "rev-vdW-DF2": 2.2, "RPBE": null, "ωB97M-V": -2.8}, "spread_in_decades": 5.0}, {"celsius": 500, "log10_per_second": {"r²SCAN+rVV10": 2.2, "CCSD(T) on a cluster": -0.5, "HSE06-D3(BJ)": 1.6, "rev-vdW-DF2": 3.6, "RPBE": null, "ωB97M-V": -0.7}, "spread_in_decades": 4.3}]}, {"of": "Backwards from the path's end over the saddle. The molecule can desorb instead, so this doesn't rank gases by how readily they react.", "rates": [{"celsius": 300, "log10_per_second": {"r²SCAN+rVV10": null, "CCSD(T) on a cluster": 0.9, "HSE06-D3(BJ)": 2.9, "rev-vdW-DF2": null, "RPBE": null, "ωB97M-V": 0.9}}, {"celsius": 400, "log10_per_second": {"r²SCAN+rVV10": null, "CCSD(T) on a cluster": null, "HSE06-D3(BJ)": 4.1, "rev-vdW-DF2": null, "RPBE": null, "ωB97M-V": null}}]}]}, "states": {"about": "All of these are r²SCAN+rVV10's, unless a key names another method. An atom's number is its place in the cell, and a bonded neighbour is any atom within about 1.3 times the sum of the covalent radii, which at a saddle can be a mere contact. Energies count from the surface before the step, with any arriving gas far away. An imaginary wavenumber is from DFT's curvature along a direction that the optimiser's model gave, so its size is a lower limit. Stiff vibrations are the harmonic ones above 1300 cm⁻¹, of the atoms around the reacting bonds alone. Bader's charges are left out where their basins were doubtful, and on a slab with covalent bonds between like atoms, where their signs can mislead. Löwdin's are on another scale, and are too positive by the electrons that their orbitals miss, as their mean shows. A slab's gap and edges are those of the whole thin slab at its k-points, surface states and underside included, so they aren't the material's own. Those points omit Γ, so they can overstate even the slab's gap, and serve only to compare states. Where a molecule has no bound empty level, its LUMO is a state of its box. The dipole is the whole cell's, and is positive where its positive end is on top.", "in_order": [{"state": "the surface before the step", "is": "a minimum", "lengths_Å": {"Sn11–H159": 1.72}, "stiff_vibrations_per_cm": [1851, 2051], "bonded_neighbours_Å": {"Sn11": "H159 1.72, Ge23 2.61, Ge27 2.61, Ge12 2.67", "H159": "Sn11 1.72"}, "loewdin_charges_e": {"Sn11": 0.34, "H159": -0.07, "mean of all atoms": 0.03}, "gap_eV": {"r²SCAN+rVV10": 1.78, "HSE06-D3(BJ)": 2.17}, "band_edges_from_the_vacuum_eV": {"r²SCAN+rVV10": {"highest_filled": -5.12, "lowest_empty": -3.34}, "HSE06-D3(BJ)": {"highest_filled": -5.29, "lowest_empty": -3.12}}, "dipole_e_Å": 0.19}, {"state": "the arriving gas", "is": "a molecule of GeSiH₆", "lengths_Å": {"Ge161–Si162": 2.36}, "stiff_vibrations_per_cm": [2136, 2145, 2146, 2218, 2227, 2227], "bonded_neighbours_Å": {"Ge161": "H166 1.52, H167 1.52, H168 1.52, Si162 2.36", "Si162": "H165 1.48, H163 1.48, H164 1.48, Ge161 2.36"}, "loewdin_charges_e": {"Ge161": 0.24, "Si162": 0.43, "mean of all atoms": 0.05}, "homo_lumo_gap_eV": {"r²SCAN+rVV10": 7.11, "HSE06-D3(BJ)": 7.27}}, {"state": "the path's start", "is": "a minimum", "energy_eV": -0.35, "lengths_Å": {"Ge161–Sn11": 4.15, "Si162–H159": 2.84, "Ge161–Si162": 2.38, "Sn11–H159": 1.72}, "stiff_vibrations_per_cm": [1843, 2054, 2103, 2126, 2134, 2199, 2213, 2219], "bonded_neighbours_Å": {"Sn11": "H159 1.72, Ge23 2.61, Ge27 2.61, Ge12 2.66", "H159": "Sn11 1.72", "Ge161": "H168 1.53, H167 1.53, H166 1.53, Si162 2.38", "Si162": "H165 1.48, H164 1.48, H163 1.49, Ge161 2.38"}, "loewdin_charges_e": {"Sn11": 0.34, "H159": -0.1, "Ge161": 0.21, "Si162": 0.4, "mean of all atoms": 0.03}, "gap_eV": {"r²SCAN+rVV10": 1.78, "HSE06-D3(BJ)": 2.17}, "dipole_e_Å": 0.18}, {"state": "the saddle", "is": "a saddle", "energy_eV": 1.33, "lengths_Å": {"Ge161–Sn11": 3.22, "Si162–H159": 1.63, "Ge161–Si162": 2.72, "Sn11–H159": 2.05}, "angles_deg": {"Si162–Ge161–Sn11": 76, "H159–Sn11–Ge161": 48, "Ge161–Si162–H159": 61, "Sn11–H159–Si162": 174}, "imaginary_wavenumber_per_cm": 290, "stiff_vibrations_per_cm": [1482, 1896, 1922, 1964, 2050, 2100, 2206, 2226], "bonded_neighbours_Å": {"Sn11": "H159 2.05, Ge23 2.62, Ge27 2.63, Ge12 2.69, Ge161 3.22", "H159": "Si162 1.63, Sn11 2.05", "Ge161": "H167 1.56, H168 1.57, H166 1.57, Si162 2.72, Sn11 3.22", "Si162": "H163 1.48, H165 1.48, H164 1.50, H159 1.63, Ge161 2.72"}, "loewdin_charges_e": {"Sn11": 0.41, "H159": -0.13, "Ge161": 0.15, "Si162": 0.52, "mean of all atoms": 0.03}, "gap_eV": {"r²SCAN+rVV10": 1.6, "HSE06-D3(BJ)": 1.97}, "dipole_e_Å": 0.1}, {"state": "the path's end", "is": "a minimum", "energy_eV": 0.42, "lengths_Å": {"Ge161–Sn11": 2.86, "Si162–H159": 1.48, "Ge161–Si162": 4.17, "Sn11–H159": 3.5}, "stiff_vibrations_per_cm": [1843, 1891, 1900, 2054, 2232, 2238, 2238, 2244], "bonded_neighbours_Å": {"Sn11": "Ge27 2.62, Ge23 2.63, Ge12 2.69, Ge161 2.86", "H159": "Si162 1.48", "Ge161": "H166 1.58, H167 1.58, H168 1.60, Sn11 2.86", "Si162": "H163 1.48, H165 1.48, H159 1.48, H164 1.48"}, "loewdin_charges_e": {"Sn11": 0.46, "H159": -0.11, "Ge161": 0.05, "Si162": 0.54, "mean of all atoms": 0.03}, "gap_eV": {"r²SCAN+rVV10": 1.77, "HSE06-D3(BJ)": 2.16}, "dipole_e_Å": 0.16}, {"state": "the surface after the step", "is": "a minimum", "lengths_Å": {"Ge161–Sn11": 2.85}, "stiff_vibrations_per_cm": [1862, 1876, 1898, 2048], "bonded_neighbours_Å": {"Sn11": "Ge23 2.62, Ge27 2.63, Ge12 2.68, Ge161 2.85", "Ge161": "H167 1.58, H168 1.59, H166 1.59, Sn11 2.85"}, "loewdin_charges_e": {"Sn11": 0.46, "Ge161": 0.05, "mean of all atoms": 0.03}, "gap_eV": {"r²SCAN+rVV10": 1.78, "HSE06-D3(BJ)": 2.17}, "band_edges_from_the_vacuum_eV": {"r²SCAN+rVV10": {"highest_filled": -5.14, "lowest_empty": -3.36}, "HSE06-D3(BJ)": {"highest_filled": -5.32, "lowest_empty": -3.15}}, "dipole_e_Å": 0.15}, {"state": "the leaving gas", "is": "a molecule of SiH₄", "lengths_Å": {"Si162–H159": 1.48}, "stiff_vibrations_per_cm": [2236, 2242, 2243, 2245], "bonded_neighbours_Å": {"H159": "Si162 1.48", "Si162": "H163 1.48, H164 1.48, H165 1.48, H159 1.48"}, "loewdin_charges_e": {"H159": -0.08, "Si162": 0.56, "mean of all atoms": 0.05}, "homo_lumo_gap_eV": {"r²SCAN+rVV10": 8.81, "HSE06-D3(BJ)": 9.02}}]}, "structures": {"about": "Positions in Å of the reacting groups and the atoms that hold them, with the vacuum along +z. The slab is periodic in its plane, so two bonded atoms may be printed a cell apart. The minima and saddles are r²SCAN+rVV10's.", "the path's start": "Sn11 8.78 8.00 15.53; Ge12 11.43 8.00 15.37; Ge23 8.09 5.93 14.08; Ge27 8.10 10.07 14.09; H159 8.25 8.00 17.17; Ge161 5.83 9.34 18.11; Si162 5.85 6.97 18.27; H163 5.95 6.36 16.91; H164 7.01 6.52 19.07; H165 4.60 6.49 18.91; H166 5.96 9.79 16.66; H167 4.52 9.91 18.65; H168 6.98 9.96 18.89", "the saddle": "Sn11 8.73 7.99 15.53; Ge12 11.42 8.01 15.39; Ge23 8.08 5.92 14.06; Ge27 8.08 10.08 14.07; H159 8.72 7.12 17.38; Ge161 6.91 8.52 18.12; Si162 8.59 6.52 18.89; H163 7.48 5.60 19.23; H164 9.75 5.62 18.58; H165 9.06 7.32 20.05; H166 6.59 7.77 16.78; H167 5.76 9.56 18.31; H168 8.16 9.35 17.67", "the path's end": "Sn11 8.71 8.01 15.55; Ge12 11.40 8.01 15.40; Ge23 8.08 5.93 14.08; Ge27 8.09 10.08 14.06; H159 10.63 6.16 17.82; Ge161 7.50 8.13 18.14; Si162 10.58 5.52 19.16; H163 9.72 4.31 19.09; H164 11.95 5.14 19.57; H165 10.01 6.47 20.14; H166 8.13 6.77 17.65; H167 6.60 8.36 16.85; H168 8.70 9.05 17.64"}, "notes_on_the_results": {"doubts": ["This path leaves a fragment's three H atoms on its site's side, like an umbrella blown inside out. So the path's reaction energy, and any reverse barrier, are those of a form that lies well above the plain product."]}, "run_times": ["relaxations with the learned potential PET-MAD and D3(BJ) (160 atoms): 27 s on 8 vCPUs (AMD EPYC).", "search for the step's paths with the learned potential PET-MAD and D3(BJ) (168 atoms): 6,481 s on 16 vCPUs (AMD EPYC).", "r²SCAN+rVV10 relaxation in our DFT code, with the learned potential PET-MAD choosing the steps, 6 runs (160 to 168 atoms): 105 to 201 s each on 16 vCPUs (AMD EPYC, Intel Xeon, Intel Xeon 6975P-C).", "r²SCAN+rVV10 single point in our DFT code, with a search for lower electronic states, 9 runs (160 to 168 atoms): 228 to 560 s each on 16 vCPUs (AMD EPYC, AMD EPYC 9755, Intel Xeon, Intel Xeon 6975P-C).", "r²SCAN+rVV10 relaxation of a molecule in our DFT code, with the learned potential PET-MAD choosing the steps, 2 runs (5 to 8 atoms): 19 to 30 s each on 8 vCPUs (AMD EPYC, Intel Xeon).", "r²SCAN+rVV10 single point of a molecule in our DFT code, with a search for lower electronic states, 2 runs (5 to 8 atoms): 21 to 26 s each on 8 vCPUs (AMD EPYC, AMD EPYC 9755).", "r²SCAN+rVV10 search for saddles and their ends in our DFT code, with the learned potential PET-MAD choosing the steps (168 atoms): 5,116 s on 16 vCPUs (AMD EPYC).", "rev-vdW-DF2 single point of a molecule in our DFT code, with a search for lower electronic states, 2 runs (5 to 8 atoms): 22 to 23 s each on 8 vCPUs (Intel Xeon).", "RPBE single point of a molecule in our DFT code, with a search for lower electronic states, 2 runs (5 to 8 atoms): 13 s each on 8 vCPUs (Intel Xeon).", "HSE06-D3(BJ) single point of a molecule in our DFT code, with a search for lower electronic states, 2 runs (5 to 8 atoms): 24 to 26 s each on 8 vCPUs (Intel Xeon).", "ωB97M-V single point of a molecule in our DFT code, with a search for lower electronic states, 2 runs (5 to 8 atoms): 70 to 136 s each on 8 vCPUs (Intel Xeon).", "rev-vdW-DF2 single point in our DFT code, with a search for lower electronic states, 2 runs (160 to 163 atoms): 245 to 273 s each on 16 vCPUs (AMD EPYC, Intel Xeon 6975P-C).", "RPBE single point in our DFT code, with a search for lower electronic states, 2 runs (160 to 163 atoms): 249 to 515 s each on 16 vCPUs (Intel Xeon).", "a run of our DFT code that needed more memory, 2 runs (160 atoms): 667 to 1,033 s each on 16 vCPUs (AMD EPYC, Intel Xeon).", "HSE06-D3(BJ) single point in our DFT code, with a search for lower electronic states (160 atoms): 2,155 s on 32 vCPUs (Intel Xeon).", "ωB97M-V single point in our DFT code, with a search for lower electronic states (160 atoms): 3,157 s on 32 vCPUs (AMD EPYC).", "rev-vdW-DF2 single points on 4 structures in our DFT code, with a search for lower electronic states (168 atoms): 2,648 s on 16 vCPUs (Intel Xeon).", "RPBE single points on 4 structures in our DFT code, with a search for lower electronic states (168 atoms): 642 s on 16 vCPUs (AMD EPYC).", "HSE06-D3(BJ) single points on 4 structures in our DFT code, with a search for lower electronic states (168 atoms): 226 s on one H100.", "ωB97M-V single points on 4 structures in our DFT code, with a search for lower electronic states (168 atoms): 513 s on one H100.", "r²SCAN+rVV10 force constants by finite differences in our DFT code, 5 runs (160 to 168 atoms): 1,401 to 6,843 s each on 16 vCPUs (AMD EPYC, Intel Xeon).", "r²SCAN+rVV10 force constants by finite differences in our DFT code, 2 runs (5 to 8 atoms): 83 to 204 s each on 8 vCPUs (AMD EPYC 9755, Intel Xeon).", "search for the lowest product with the learned potential PET-MAD and D3(BJ) (168 atoms): 290 s on 16 vCPUs (AMD EPYC).", "HSE06-D3(BJ) single point in our DFT code, with a search for lower electronic states (163 atoms): 40 s on one H100.", "ωB97M-V single point in our DFT code, with a search for lower electronic states (163 atoms): 128 s on one H100.", "single points of a molecule or a capped cluster in HSE06-D3(BJ), ωB97M-V, r²SCAN+rVV10, in a triple-zeta basis, in our DFT code, 7 runs (5 to 22 atoms): 3 to 43 s each on 8 vCPUs (AMD EPYC, AMD EPYC 9755, Intel Xeon).", "CCSD(T) of a molecule or a capped cluster in a triple-zeta basis, with MP2 in a quadruple-zeta one, in our DFT code, 2 runs (14 to 17 atoms): 44 to 121 s each on 16 vCPUs (Intel Xeon).", "CCSD(T) of a molecule or a capped cluster in a triple-zeta basis, with MP2 in a quadruple-zeta one, in our DFT code, 2 runs (5 to 8 atoms): 4 to 19 s each on 8 vCPUs (AMD EPYC 9755, Intel Xeon).", "CCSD(T) of a molecule or a capped cluster in a triple-zeta basis, with MP2 in a quadruple-zeta one, in our DFT code, 3 runs (22 atoms): 56 to 158 s each on 32 vCPUs (AMD EPYC, Intel Xeon)."]}